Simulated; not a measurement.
{"formula": "CsTlSnSe2", "space_group": "C2/m", "property": "refractive index and optical absorption", "method": {"name": "r²SCAN+rVV10 by independent particles, moved to HSE06's gap, without excitons, local fields, phonons or spin–orbit coupling", "program": "dft", "known_error": "In our tests on 54 crystals with direct gaps over 1.2 eV, it missed the refractive index measured below the gap by 3% on average, while Abbe numbers were about a quarter too high, and absorption near the edge was often only half the measured."}, "notes": ["If p, d or f levels of Tl form a band edge, spin–orbit coupling mixes them, which can brighten a weak or forbidden transition, though not one that parity forbids, and can shrink the spread between polarisations.", "The onsets share the error of HSE06's gap. In our tests on 150 semiconductors to which it gave 1 to 4 eV, HSE06 missed the measured gap by 0.3 eV on average, and was up to about 1 eV too narrow in ionic ones.", "Coordinates of k are in the reciprocal axes of the conventional cell.", "The remaining notes are on the crystal's structure and ground state.", "Without spin–orbit coupling, a narrow gap in r²SCAN+rVV10 of a compound of Sb, Te, Hg or Tl can be too wide as well as too narrow."], "caution": "Some of these results are doubtful; see the notes after them.", "structure": {"cell": {"a": 17.015, "b": 4.255, "c": 12.295, "beta": 126}, "sites": [["Cs", "4i", 0.2342, 0, 0.1983], ["Tl", "4i", 0.0999, 0, 0.4633], ["Sn", "4i", 0.4642, 0, 0.1175], ["Se", "4i", 0.1046, 0, 0.818], ["Se", "4i", 0.3573, 0, 0.6638]], "relaxed_in": "r²SCAN+rVV10", "starting_structure": "a calculated one from the Alexandria database"}, "values": {"refractive_index_at_long_wavelengths": 2.59, "electronic_permittivity": 6.7, "refractive_index_at_589_nm": 2.81, "refractive_index_at_589_nm_by_polarisation": {"at 21° from a": 2.76, "at 57° from c": 2.82, "along b": 2.86}, "birefringence_at_long_wavelengths": 0.136, "birefringence_at_589_nm": 0.099, "abbe_number": null, "onset_of_direct_absorption_at_1_per_μm_eV": 1.54, "onset_above_band_gap_eV": 0.37, "onset_of_direct_absorption_at_10_per_μm_eV": 2.91, "direct_absorption_at_589_nm_per_μm": 3.2, "efficiency_of_an_ideal_solar_cell_0.5_μm_thick_by_direct_absorption_percent": 21.9}, "ground_state": {"method": "r²SCAN+rVV10", "program": "dft", "energy_above_hull_meV_per_atom": 51, "magnetic_order": "none"}, "notes_on_the_results": {"notes": ["Every transition is moved up by 0.35 eV, which makes the least direct gap 1.50 eV, as in HSE06. The band gap in HSE06 is 1.17 eV, and without phonons nothing is absorbed between the two.", "The transition across r²SCAN+rVV10's least direct gap, at the zone-boundary point k = (1, 0, 0), is forbidden or nearly so: its Kane energy 2|p|²/m is under 0.01 eV. The first transition at that point whose mean Kane energy is 1 eV or more lies 2.10 eV higher.", "Some polarisation reaches 1 per μm at 1.51 eV, and at 2.21 eV all of them do, a spread of 0.69 eV. The first polarisation lies at 9° from c and the last along b, 90° apart.", "Up to 8 eV, the mean ε₂, smoothed by 0.1 eV, has peaks of 1.5 at 1.7 eV and 11 at 4.9 eV.", "Light of 589 nm lies above the direct gap, so the index there is the real part of a complex one, which we haven't tested and which can change fast with the wavelength. The mean index rises by 0.1539 from 656 to 486 nm, for an Abbe number of 11.8, which doesn't count, since the crystal absorbs at or near those wavelengths.", "Sunlight (AM1.5G) offers 41.7 mA/cm² above the band gap of 1.17 eV, of which a film 500 nm thick on a mirror, with no reflection at its front, absorbs 27.6 by direct transitions. With only the radiative loss of a perfect absorber with that gap, a film's efficiency would be 21.9%. With so indirect a gap a real film also absorbs with a phonon's help, as silicon does, and could be far more efficient.", "Spin–orbit coupling, which is left out, narrows the least direct gap by 0.06 eV, and may move the onsets by as much.", "The remaining notes are on the crystal's structure and ground state.", "The crystal's strongest bonds, judged by their lengths, formed layers before its relaxation, and now form a three-dimensional network."]}, "run_times": {"this_property": ["HSE06 single point with band energies (10 atoms, 48 k-points, bands at 6 k-points): 19 s on 16 vCPUs (AMD EPYC).", "r²SCAN+rVV10 single point with independent-particle optics (10 atoms, 96 k-points, 48-point k-mesh for the optics, 130 bands, k·p interpolation between the k-points): 2.1 min on 4 vCPUs (Intel Xeon).", "r²SCAN+rVV10 single point with independent-particle optics (10 atoms, 96 k-points, 1 k-point for the optics, 18 empty bands): 72 s on 4 vCPUs (Intel Xeon).", "Together these used 18 vCPU-minutes."]}}